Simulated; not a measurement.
{"formula": "V2O5", "space_group": "P2_1/c", "property": "infrared spectrum", "method": {"name": "r²SCAN+rVV10, from the harmonic vibrations at Γ and the Born charges, with the response to a field in r²SCAN", "program": "dft", "known_error": "In our tests of r²SCAN on 200 measured infrared and Raman lines of 41 crystals, half of the frequencies were within 1.6% and nine in ten within 7%, soft ones worst, but no intensity was compared with a measurement."}, "notes": ["By symmetry, the optical modes are 9Ag + 9Bg, seen in Raman spectra alone; and 11Au + 10Bu, seen in infrared spectra alone.", "Only a few kinds of bond are examined in naming a mode's motion, so it may also stretch others.", "The lines are at their harmonic, transverse frequencies. Stability away from Γ wasn't calculated. Intensities are areas, averaged over directions and for a mole of the formula as it's written. A relative one has the largest as 100, and is null where symmetry forbids the line. Brackets give the direction of the field that is absorbed. Only the main shares of the kinetic energy are given.", "The remaining notes are on the crystal's structure and ground state.", "In our tests on thirteen oxides of pentavalent V, the gap in r²SCAN was from 13% narrower than the measured one to 30% wider, and more often wider."], "caution": "The crystal's structure or ground state is in some doubt; see the notes after the results.", "structure": {"cell": {"a": 5.078, "b": 5.363, "c": 7.907, "beta": 114.57}, "sites": [["V", "4e", 0.2901, 0.0352, 0.219], ["O", "2a", 0, 0, 0], ["O", "4e", 0.1864, 0.5587, 0.8712], ["O", "4e", 0.4305, 0.1573, 0.7801]], "relaxed_in": "r²SCAN+rVV10", "starting_structure": "a calculated one from the Alexandria database"}, "values": {"infrared_active_lines": 21, "strongest_line_cm-1": 654, "its_intensity_km_per_mol": 5526, "total_intensity_km_per_mol": 11823, "highest_polar_longitudinal_frequency_cm-1": 1094, "lines": [{"frequency_cm-1": 52, "symmetry": "Au (∥ b)", "relative_intensity": 0, "raman_active": false, "kinetic_energy": "O 80%, V 20%"}, {"frequency_cm-1": 68, "symmetry": "Bg", "relative_intensity": null, "raman_active": true, "kinetic_energy": "O 54%, V 46%"}, {"frequency_cm-1": 74, "symmetry": "Bu (⊥ b)", "relative_intensity": 0, "raman_active": false, "kinetic_energy": "O 95%"}, {"frequency_cm-1": 79, "symmetry": "Ag", "relative_intensity": null, "raman_active": true, "kinetic_energy": "V 55%, O 45%"}, {"frequency_cm-1": 84, "symmetry": "Au (∥ b)", "relative_intensity": 0, "raman_active": false, "kinetic_energy": "O 77%, V 23%"}, {"frequency_cm-1": 114, "symmetry": "Ag", "relative_intensity": null, "raman_active": true, "kinetic_energy": "O 76%, V 24%"}, {"frequency_cm-1": 141, "symmetry": "Au (∥ b)", "relative_intensity": 0, "raman_active": false, "kinetic_energy": "O 92%"}, {"frequency_cm-1": 188, "symmetry": "Bu (⊥ b)", "relative_intensity": 0, "raman_active": false, "kinetic_energy": "O 90%"}, {"frequency_cm-1": 202, "symmetry": "Au (∥ b)", "relative_intensity": 0, "raman_active": false, "kinetic_energy": "O 53%, V 47%"}, {"frequency_cm-1": 205, "symmetry": "Bg", "relative_intensity": null, "raman_active": true, "kinetic_energy": "O 79%, V 21%"}, {"frequency_cm-1": 211, "symmetry": "Ag", "relative_intensity": null, "raman_active": true, "kinetic_energy": "O 82%, V 18%"}, {"frequency_cm-1": 232, "symmetry": "Bu (⊥ b)", "relative_intensity": 0, "raman_active": false, "kinetic_energy": "O 92%"}, {"frequency_cm-1": 234, "symmetry": "Bg", "relative_intensity": null, "raman_active": true, "kinetic_energy": "O 87%"}, {"frequency_cm-1": 254, "symmetry": "Au (∥ b)", "relative_intensity": 0, "raman_active": false, "kinetic_energy": "O 71%, V 29%"}, {"frequency_cm-1": 257, "symmetry": "Bg", "relative_intensity": null, "raman_active": true, "kinetic_energy": "O 85%, V 15%"}, {"frequency_cm-1": 266, "symmetry": "Ag", "relative_intensity": null, "raman_active": true, "kinetic_energy": "O 82%, V 18%"}, {"frequency_cm-1": 283, "symmetry": "Ag", "relative_intensity": null, "raman_active": true, "kinetic_energy": "O 69%, V 31%"}, {"frequency_cm-1": 308, "symmetry": "Bu (⊥ b)", "relative_intensity": 0, "raman_active": false, "kinetic_energy": "O 78%, V 22%"}, {"frequency_cm-1": 318, "symmetry": "Au (∥ b)", "relative_intensity": 0, "raman_active": false, "kinetic_energy": "O 98%"}, {"frequency_cm-1": 324, "symmetry": "Bu (⊥ b)", "relative_intensity": 1, "raman_active": false, "kinetic_energy": "O 85%"}, {"frequency_cm-1": 340, "symmetry": "Au (∥ b)", "relative_intensity": 0, "raman_active": false, "kinetic_energy": "O 85%, V 15%"}, {"frequency_cm-1": 345, "symmetry": "Bg", "relative_intensity": null, "raman_active": true, "kinetic_energy": "O 74%, V 26%"}, {"frequency_cm-1": 349, "symmetry": "Bu (⊥ b)", "relative_intensity": 0, "raman_active": false, "kinetic_energy": "O 83%, V 17%"}, {"frequency_cm-1": 398, "symmetry": "Ag", "relative_intensity": null, "raman_active": true, "kinetic_energy": "O 71%, V 29%"}, {"frequency_cm-1": 462, "symmetry": "Bg", "relative_intensity": null, "raman_active": true, "kinetic_energy": "V 76%, O 24%"}, {"frequency_cm-1": 485, "symmetry": "Au (∥ b)", "relative_intensity": 2, "raman_active": false, "kinetic_energy": "O 61%, V 39%"}, {"frequency_cm-1": 560, "symmetry": "Ag", "relative_intensity": null, "raman_active": true, "kinetic_energy": "V 77%, O 23%"}, {"frequency_cm-1": 583, "symmetry": "Bu (⊥ b)", "relative_intensity": 4, "raman_active": false, "kinetic_energy": "V 63%, O 37%", "motion": "stretches V–O"}, {"frequency_cm-1": 596, "symmetry": "Bg", "relative_intensity": null, "raman_active": true, "kinetic_energy": "V 65%, O 35%"}, {"frequency_cm-1": 654, "symmetry": "Bu (⊥ b)", "relative_intensity": 100, "raman_active": false, "kinetic_energy": "O 79%, V 21%", "motion": "stretches V–O"}, {"frequency_cm-1": 662, "symmetry": "Au (∥ b)", "relative_intensity": 74, "raman_active": false, "kinetic_energy": "O 79%, V 21%", "motion": "stretches V–O"}, {"frequency_cm-1": 677, "symmetry": "Ag", "relative_intensity": null, "raman_active": true, "kinetic_energy": "O 78%, V 22%", "motion": "stretches V–O"}, {"frequency_cm-1": 907, "symmetry": "Bg", "relative_intensity": null, "raman_active": true, "kinetic_energy": "O 85%", "motion": "stretches V–O"}, {"frequency_cm-1": 933, "symmetry": "Au (∥ b)", "relative_intensity": 0, "raman_active": false, "kinetic_energy": "O 82%, V 18%", "motion": "stretches V–O"}, {"frequency_cm-1": 937, "symmetry": "Bu (⊥ b)", "relative_intensity": 22, "raman_active": false, "kinetic_energy": "O 85%", "motion": "stretches V–O"}, {"frequency_cm-1": 1037, "symmetry": "Bu (⊥ b)", "relative_intensity": 7, "raman_active": false, "kinetic_energy": "O 86%", "motion": "stretches V–O"}, {"frequency_cm-1": 1053, "symmetry": "Ag", "relative_intensity": null, "raman_active": true, "kinetic_energy": "O 74%, V 26%", "motion": "stretches V–O"}, {"frequency_cm-1": 1060, "symmetry": "Au (∥ b)", "relative_intensity": 1, "raman_active": false, "kinetic_energy": "O 78%, V 22%", "motion": "stretches V–O"}, {"frequency_cm-1": 1064, "symmetry": "Bg", "relative_intensity": null, "raman_active": true, "kinetic_energy": "O 77%, V 23%", "motion": "stretches V–O"}]}, "ground_state": {"method": "r²SCAN+rVV10", "program": "dft", "energy_above_hull_meV_per_atom": 63, "magnetic_order": "none"}, "notes_on_the_results": {"notes": ["The Born charges, as means over directions and each element's atoms, are 5.07 for V and −2.03 for O. A line's dipole needn't follow from the mean Born charges, since their principal values run from 3.59 to 6.23 for V and from −7.18 to −0.49 for O.", "The remaining notes are on the crystal's structure and ground state.", "The crystal lies 63 meV per atom above another structure of this formula, one from our own calculations in space group P4/n.", "Another structure of this formula, a measured one (COD 2020756) in space group Pmmn, lies 49 meV per atom below the crystal."]}, "run_times": {"this_property": ["r²SCAN+rVV10 finite-difference Γ-point phonons with their ground state (14 atoms, 80 k-points): 90 s on 16 vCPUs (AMD EPYC).", "r²SCAN DFPT permittivity and Born charges with their ground state (14 atoms, 80 k-points, further k-points of its own for the field's response): 13 s on 16 vCPUs (AMD EPYC).", "Together these used 27 vCPU-minutes."]}}